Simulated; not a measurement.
{"formula": "GeNb3(PO4)6", "space_group": "R3", "property": "electric field gradients and quadrupole couplings", "method": {"name": "r²SCAN", "program": "dft", "known_error": "In our tests on 74 crystals, none a known magnet or with a U, 83 quadrupole couplings lay typically 10% from the measured ones, but small ones can be far off, and in four salts with nearly degenerate d orbitals Fe's Mössbauer splittings were mostly 1.6 to 3 times too large."}, "notes": ["The gradients are for atoms at rest. Vzz is the tensor's principal value of largest size. A coupling is the size of eQVzz/h, for the isotope's tabulated quadrupole moment Q (Stone, IAEA, INDC(NDS)-0833, 2021). A site's number counts its element's sites in the structure's order.", "The gradients are those of the magnetic state, whose order, uneven filling of the orbitals or slight distortion can give a site a gradient or an asymmetry that the structure's symmetry forbids. Where it makes a site's atoms differ, the largest is given. An NQR line leaves out the hyperfine field of that order, which would split it.", "The remaining notes are on the crystal's structure and ground state.", "r²SCAN can choose the wrong magnetic order, or give one to a crystal that really has none."], "caution": "Some of these results are doubtful; see the notes after them.", "structure": {"cell": {"a": 8.596, "c": 21.894}, "sites": [["Ge", "3a", 0, 0, -0.0011], ["Nb", "3a", 0, 0, 0.2159], ["Nb", "3a", 0, 0, 0.4968], ["Nb", "3a", 0, 0, 0.7125], ["P", "9b", 0.0088, 0.2797, 0.1017], ["P", "9b", 0.0162, 0.7171, 0.6063], ["O", "9b", -0.0038, 0.8069, 0.2637], ["O", "9b", 0.0489, 0.2173, 0.7607], ["O", "9b", 0.0299, 0.8255, 0.5487], ["O", "9b", 0.0571, 0.2018, 0.0472], ["O", "9b", 0.1604, 0.7018, 0.3275], ["O", "9b", 0.164, 0.4719, 0.1101], ["O", "9b", 0.1565, 0.4816, 0.8275], ["O", "9b", 0.1934, 0.7216, 0.6146]], "relaxed_in": "r²SCAN", "starting_structure": "a guess, made by putting other elements into another crystal's structure, and relaxing or resizing it with learned potentials"}, "values": {"sites": {"Ge": {"Vzz_1e21_V_per_m2": 0.15, "asymmetry": 0.0, "isotope": "73Ge", "quadrupole_coupling_size_MHz": 0.71, "highest_NQR_line_MHz": 0.118}, "Nb1": {"Vzz_1e21_V_per_m2": 1.34, "asymmetry": 0.0, "Vzz_axis": "along c", "isotope": "93Nb", "quadrupole_coupling_size_MHz": 10.4, "highest_NQR_line_MHz": 1.73}, "Nb2": {"Vzz_1e21_V_per_m2": -5.24, "asymmetry": 0.0, "Vzz_axis": "along c", "isotope": "93Nb", "quadrupole_coupling_size_MHz": 40.6, "highest_NQR_line_MHz": 6.76}, "Nb3": {"Vzz_1e21_V_per_m2": -6.22, "asymmetry": 0.0, "Vzz_axis": "along c", "isotope": "93Nb", "quadrupole_coupling_size_MHz": 48.1, "highest_NQR_line_MHz": 8.02}, "P1": {"Vzz_1e21_V_per_m2": 1.21, "asymmetry": 0.19}, "P2": {"Vzz_1e21_V_per_m2": 1.43, "asymmetry": 0.94}, "O1": {"Vzz_1e21_V_per_m2": 9.37, "asymmetry": 0.09, "isotope": "17O", "quadrupole_coupling_size_MHz": 5.8, "highest_NQR_line_MHz": 1.74}, "O2": {"Vzz_1e21_V_per_m2": 9.61, "asymmetry": 0.09, "isotope": "17O", "quadrupole_coupling_size_MHz": 5.95, "highest_NQR_line_MHz": 1.78}, "O3": {"Vzz_1e21_V_per_m2": 9.76, "asymmetry": 0.04, "isotope": "17O", "quadrupole_coupling_size_MHz": 6.04, "highest_NQR_line_MHz": 1.81}, "O4": {"Vzz_1e21_V_per_m2": 12.8, "asymmetry": 0.17, "isotope": "17O", "quadrupole_coupling_size_MHz": 7.93, "highest_NQR_line_MHz": 2.37}, "O5": {"Vzz_1e21_V_per_m2": 9.53, "asymmetry": 0.13, "isotope": "17O", "quadrupole_coupling_size_MHz": 5.9, "highest_NQR_line_MHz": 1.76}, "O6": {"Vzz_1e21_V_per_m2": 9.41, "asymmetry": 0.04, "isotope": "17O", "quadrupole_coupling_size_MHz": 5.82, "highest_NQR_line_MHz": 1.75}, "O7": {"Vzz_1e21_V_per_m2": 9.72, "asymmetry": 0.11, "isotope": "17O", "quadrupole_coupling_size_MHz": 6.02, "highest_NQR_line_MHz": 1.8}, "O8": {"Vzz_1e21_V_per_m2": 13.1, "asymmetry": 0.19, "isotope": "17O", "quadrupole_coupling_size_MHz": 8.12, "highest_NQR_line_MHz": 2.42}}}, "ground_state": {"method": "r²SCAN", "program": "dft", "energy_above_hull_meV_per_atom": 1, "magnetic_order": "ferromagnetic"}, "notes_on_the_results": {"notes": ["By Löwdin's projections, Nb1's d orbitals hold 2.89 electrons, and dxy + dx²−y² − (dxz + dyz)/2 − dz² is +0.01, with z along the axis of Vzz; Nb2's d orbitals hold 2.93 electrons, and dxy + dx²−y² − (dxz + dyz)/2 − dz² is −0.18, with z along the axis of Vzz; Nb3's d orbitals hold 2.98 electrons, and dxy + dx²−y² − (dxz + dyz)/2 − dz² is −0.39, with z along the axis of Vzz. These counts move charge from anions to cations, so they compare only between sites with like neighbours, and to about 0.03 electron. A positive imbalance makes Vzz more positive, but uneven p orbitals, which aren't counted, often outweigh it.", "Where the asymmetry is near 1, Vzz's sign and axis say little.", "The remaining notes are on the crystal's structure and ground state.", "Without a U, the gap in r²SCAN of a compound with moments on an open d shell can be several times too narrow."]}, "run_times": {"this_property": ["r²SCAN single point with electric field gradients (34 atoms, 98 k-points, spin-polarised): 61 s on 16 vCPUs (AMD EPYC).", "r²SCAN single point (34 atoms, 98 k-points, spin-polarised): 75 s on 16 vCPUs (AMD EPYC).", "Together these used 36 vCPU-minutes."]}}